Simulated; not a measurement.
{"formula": "Ba3RhAg2", "space_group": "Pnma", "property": "Bader charges", "method": {"name": "r²SCAN, with Bader's analysis of the density", "program": "our DFT code", "known_error": "In our tests on over 100 crystals, our DFT code's and VASP's mean charges of an element differed by 0.01 e in the median, and by about 0.3 e at most, in perchlorates, where our DFT code's match a calculation with all the electrons."}, "notes": ["Sites are numbered by element in the order of the structure's list, and are given only where an element's atoms differ by 0.05 e or more.", "A Bader charge is not an oxidation state: in a salt it's usually smaller, and in an alloy it also counts how the atoms share the space.", "Our own script averages the atoms' charges, and gives any maximum of the density on a bond between two like atoms of a non-metal or metalloid to those atoms.", "Electrons between the atoms, as in an electride, count as an atom's unless the density has a maximum there."], "structure": {"cell": {"a": 13.41, "b": 4.638, "c": 13.176}, "sites": [["Ba", "4c", 0.0474, 0.25, 0.1314], ["Ba", "4c", 0.2365, 0.25, 0.7948], ["Ba", "4c", 0.3863, 0.25, 0.0488], ["Rh", "4c", 0.1259, 0.25, 0.3681], ["Ag", "4c", 0.2975, 0.25, 0.4893], ["Ag", "4c", 0.484, 0.25, 0.8131]], "relaxed_in": "r²SCAN", "starting_structure": "a calculated one from the Alexandria database"}, "values": {"mean_charges_e": {"Ba": 1.1, "Rh": -1.21, "Ag": -1.04}, "charges_of_unlike_sites_e": {"Ba1": 1.11, "Ba2": 1.05, "Ba3": 1.13, "Ag1": -1.17, "Ag2": -0.91}, "mean_basin_volumes_Å3": {"Ba": 32.7, "Rh": 29.6, "Ag": 38.5}}, "ground_state": {"method": "r²SCAN", "program": "our DFT code", "energy_above_hull_meV_per_atom": 17, "magnetic_order": "none"}, "run_times": {"this_property": ["Our DFT code, r²SCAN single point with Bader charges (24 atoms, 108 k-points): 80 s on 16 vCPUs (Intel Xeon)."]}}